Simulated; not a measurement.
{"formula": "RbCuBr6", "space_group": "P-1", "property": "spin–orbit splittings at the band edges", "method": {"name": "r²SCAN with spin–orbit coupling", "program": "dft", "known_error": "In our tests on 11 semiconductors with no atom heavier than tellurium, r²SCAN's split-off energies were typically 5% under the measured ones (in Carrier and Wei, arXiv:cond-mat/0403409), while its gaps are usually too narrow, and its spin splittings have had only one test against measurement (Sakano et al., arXiv:1205.3005)."}, "notes": ["The bands, and so the gap, were made self-consistent with spin–orbit coupling, with no atom moved.", "The crystal has an inversion, which with time reversal keeps every level twofold, so no band's spins are split.", "Coordinates of k are in the reciprocal axes of the conventional cell.", "The remaining notes are on the crystal's structure and ground state.", "r²SCAN+rVV10 puts Cu's and Ag's filled d levels too high, so such a compound's gap is typically 1 to 2 eV too narrow, and can close."], "values": {"r²SCAN_gap_without_the_coupling_eV": 0.15, "r²SCAN_gap_with_the_coupling_eV": 0.13, "valence_top_at": "near k = (−0.46, 0.19, 0.19)", "conduction_bottom_at": "zone-boundary point k = (0, 0.5, 0)", "valence_spin_splitting_meV": 0, "valence_spin_splitting_coefficient_α_eV_Å": 0, "conduction_spin_splitting_meV": 0, "conduction_spin_splitting_coefficient_α_eV_Å": 0}, "structure": {"cell": {"a": 5.855, "b": 6.765, "c": 7.954, "alpha": 118.25, "beta": 102.33, "gamma": 107.71}, "sites": [["Rb", "1a", 0, 0, 0], ["Cu", "1f", 0.5, 0, 0.5], ["Br", "2i", 0.0934, 0.4241, 0.8713], ["Br", "2i", 0.3537, 0.3065, 0.5933], ["Br", "2i", 0.3777, 0.8978, 0.7196]], "relaxed_in": "r²SCAN+rVV10", "starting_structure": "a calculated one from the Alexandria database"}, "ground_state": {"method": "r²SCAN+rVV10", "program": "dft", "energy_above_hull_meV_per_atom": 49, "magnetic_order": "none"}, "notes_on_the_results": {"notes": ["Without the coupling, neither edge is a threefold level that lies clear of the other bands, so no split-off energy is given."]}, "run_times": {"this_property": ["r²SCAN single point (8 atoms, 36 k-points): 7 s on 4 vCPUs (Intel Xeon).", "r²SCAN single point (8 atoms, 175 k-points): 10 s on 16 vCPUs (Intel Xeon).", "r²SCAN single point with band energies, 2 runs (8 atoms, 96 k-points): 13 s (bands at 279 k-points) and 17 s (bands at 76 k-points) on 16 vCPUs.", "r²SCAN single point with band energies (8 atoms, 96 k-points, bands at 30 k-points): 14 s on 4 vCPUs (Intel Xeon).", "r²SCAN+SOC single point with band energies (8 atoms, 72 k-points, with a search for the band edges over many further k-points): 16 s on 16 vCPUs (Intel Xeon).", "Together these used 16 vCPU-minutes."]}}